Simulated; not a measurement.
{"molecule": "PtCl(CO)", "what": "The cross section and rate for the ionisation of carbonylchloroplatinum by electrons, with its polarisability, in the gas", "formula": "CClOPt", "ligands": {"CO": "carbonyl"}, "about": "Each species is calculated as one molecule in vacuum, in its lowest form found. Molecules are chosen to fill series, and some have never been made.", "series": ["The ions of MCl(CO), in the gas", "The ions of PtClₙ(CO), in the gas", "The ions of PtCl(CO)ₙ, in the gas"], "method": {"structure": "The lowest form found of the neutral, a doublet, from starts that the learned potential OrbMol-v2 proposed. It was relaxed in ωB97X-D3(BJ), in PySCF.", "cross_section": "The binary-encounter-Bethe (BEB) model of Kim and Rudd (Phys. Rev. A 50, 3954), a formula with no fitted constant, on the binding and kinetic energies of Hartree–Fock orbitals from PySCF 2.15.1. Those are in def2-TZVP. The level with the largest share (96%) of the orbital that ωB97X-D3(BJ)'s ion lacks is moved to ωB97M-V's vertical ionisation energy, as is any that lies above that, and the others keep Hartree–Fock's energies, which are often too deep. The rates depend strongly on those levels, so they're rougher than the peak. It's the total over all the ions that a collision gives, but leaves out excitation followed by autoionisation. Orbitals of like energies are listed together. Atoms beyond Ne have that basis uncontracted, and SBKJC core potentials, after Huo and Kim (Chem. Phys. Lett. 319, 576). Ionisation from those cores is left out.", "on_G₀W₀'s_levels": "The same sum, on ωB97X-D3(BJ)'s orbitals in that basis, with their binding energies from PySCF's G₀W₀ (density-fitted, by analytic continuation), and with no level moved. Each estimates a band of the photoelectron spectrum, without spin–orbit coupling, though beyond about 20 eV a real band often breaks up into satellites. Levels that DFT puts deeper than 40 eV only keep DFT's energies, and are marked so. A level's make-up is Löwdin's, in the free atoms' orbitals. Each spin has levels of its own, which only roughly stand for the ion's multiplets.", "dipole_and_polarisability": "ωB97M-V without its VV10 term, in PySCF, with all electrons in x2c-TZVPPall and diffuse functions. The polarisability is the electronic part alone, from the dipole in small static fields."}, "checks_against_measurements": ["On 1 measured peak cross section of a transition metal's compound, BEB on Hartree–Fock's levels is off by 0.30 Å² (2.0%), but that is too few to judge. BEB on G₀W₀'s levels is off by 9.7%.", "The rates, and the cross sections away from the peak, aren't checked.", "On 23 measured first photoelectron bands of transition metals' compounds (mostly closed shells), G₀W₀ is off by a mean of 0.25 eV (2.6%) and at most 0.7 eV, which passes the limit of 5% that was set beforehand. Their deeper levels aren't checked.", "On 16 measured polarisabilities (of hydrides, halides, three metallocenes and OsO4), ωB97M-V is off by a mean of 0.31 Å³ (3.6%), which passes the limit of 6% that was set beforehand, as do its trends. It had no case like this one, so this counts as unchecked."], "vertical_ionisation_energy_eV": {"ωB97M-V": 10.25, "PBE0-D3(BJ)": 10.21, "r²SCAN-D4": 10.18, "B2GP-PLYP-D3(BJ)": 10.31, "CCSD(T)": 10.3}, "Hartree–Fock_orbitals_[binding_eV,kinetic_eV,electrons]": [[10.8, 33.2, 4, "moved to the ionisation energy"], [11.4, 35.4, 1], [12.2, 64.1, 2], [13.0, 27.7, 1], [13.2, 63.2, 2], [13.5, 37.0, 1], [14.0, 51.7, 4], [18.8, 52.3, 4], [20.1, 53.3, 2], [23.3, 65.7, 2], [28.1, 15.5, 2], [42.3, 78.0, 2], [71.7, 63.7, 5], [73.6, 63.9, 1], [121.9, 48.9, 2], [311.1, 436.1, 2], [563.3, 794.4, 2]], "BEB_cross_section_Å²": {"12 eV": 0.46, "15 eV": 1.75, "20 eV": 4.11, "30 eV": 7.57, "50 eV": 10.5, "70 eV": 11.2, "100 eV": 11.1, "200 eV": 9.09, "500 eV": 5.49, "1000 eV": 3.37}, "its_peak": {"eV": 79, "Å²": 11.3}, "BEB_rate_coefficient_for_Maxwellian_electrons_m³_per_s": {"kT = 2 eV": {"value": 2.7e-16, "with_the_methods'_highest_and_lowest_ionisation_energies": [2.6e-16, 2.8e-16]}, "kT = 3 eV": {"value": 2.3e-15, "with_the_methods'_highest_and_lowest_ionisation_energies": [2.2e-15, 2.3e-15]}, "kT = 5 eV": {"value": 1.5e-14, "with_the_methods'_highest_and_lowest_ionisation_energies": [1.5e-14, 1.5e-14]}, "kT = 10 eV": {"value": 7.7e-14, "with_the_methods'_highest_and_lowest_ionisation_energies": [7.7e-14, 7.8e-14]}}, "on_G₀W₀'s_levels": {"G₀W₀_levels_[binding_eV,kinetic_eV,electrons,make-up]": [[10.2, 36.0, 4, "73% Cl 3p, 20% Pt 5d"], [10.5, 62.9, 2, "100% Pt 5d"], [10.8, 37.6, 1, "39% Pt 5d, 37% Pt 6s"], [11.3, 62.6, 2, "100% Pt 5d"], [12.3, 29.9, 1, "79% Cl 3p"], [12.6, 34.9, 1, "63% Cl 3p"], [12.6, 49.0, 4, "66% Pt 5d, 26% Cl 3p"], [17.1, 52.7, 4, "62% O 2p, 31% C 2p"], [17.8, 58.4, 2, "40% O 2p"], [20.3, 61.7, 2, "32% O 2p, 30% C 2s"], [23.9, 15.9, 2, "89% Cl 3s"], [36.1, 79.1, 2, "57% O 2s"], [64.2, 64.4, 5, "100% Pt 5p", "DFT's"], [65.6, 64.3, 1, "98% Pt 5p", "DFT's"], [110.3, 50.2, 2, "98% Pt 5s", "DFT's"], [284.3, 435.4, 2, "99% C 1s", "DFT's"], [526.3, 793.7, 2, "100% O 1s", "DFT's"]], "BEB_cross_section_Å²": {"12 eV": 0.63, "15 eV": 2.38, "20 eV": 5.13, "30 eV": 9.03, "50 eV": 12.2, "70 eV": 12.9, "100 eV": 12.6, "200 eV": 10.2, "500 eV": 6.14, "1000 eV": 3.75}, "its_peak": {"eV": 76, "Å²": 12.9}, "BEB_rate_coefficient_for_Maxwellian_electrons_m³_per_s": {"kT = 2 eV": 3.6e-16, "kT = 3 eV": 2.9e-15, "kT = 5 eV": 1.9e-14, "kT = 10 eV": 9.3e-14}, "agreement": "Its first level, at 10.21 eV, is within 1% of ωB97M-V's vertical ionisation energy without its spin–orbit shift. Its peak is 14% above that on Hartree–Fock's levels, and its rate at kT = 3 eV is 30% above theirs."}, "in_ωB97M-V": {"dipole_moment_D": 3.31, "mean_polarisability_Å³": 9.58}, "atoms_in_ωB97X-D3(BJ)_Å": "Pt 0.000 0.000 0.000; Cl 1.439 -1.505 0.854; C -1.200 1.256 -0.702; O -1.928 2.018 -1.120", "run_times": ["ωB97X-D3(BJ) relaxations of a neutral species, with its vibrations, and its single points in four functionals and with spin–orbit coupling, and its ions at that structure, its Hartree–Fock orbitals and its dipole in small fields, in PySCF (4 atoms): 835 s on 4 vCPUs (AMD EPYC).", "ωB97X-D3(BJ) single points of a neutral and its cation, with the neutral's Hartree–Fock orbitals and G0W0 levels, in PySCF (4 atoms): 54 s on 4 vCPUs (AMD EPYC)."]}